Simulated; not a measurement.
{"formula": "Sb2O3", "space_group": "C2/m", "property": "electric field gradients and quadrupole couplings", "method": {"name": "r²SCAN+rVV10", "program": "dft", "known_error": "In our tests on 74 crystals, 83 quadrupole couplings of various elements lay typically 10% from the measured ones, and within 25% four times in five, though small ones can be far off."}, "notes": ["The gradients are for atoms at rest. Vzz is the tensor's principal value of largest size. A coupling is the size of eQVzz/h, for the isotope's tabulated quadrupole moment Q (Stone, IAEA, INDC(NDS)-0833, 2021). A site's number counts its element's sites in the structure's order.", "Spin–orbit coupling is left out, which can move the gradients at and beside Sb. In our tests it moved some heavy elements' by next to nothing, and Bi's in Bi₂Se₃ by over half.", "The remaining notes are on the crystal's structure and ground state.", "The gap in r²SCAN+rVV10 is typically 20 to 30% too narrow, by our tests."], "structure": {"cell": {"a": 14.536, "b": 4.136, "c": 5.848, "beta": 99.98}, "sites": [["Sb", "4i", 0.1013, 0, 0.3122], ["Sb", "4i", 0.3488, 0, 0.2304], ["O", "4i", 0.1511, 0, 0.6527], ["O", "4i", 0.2127, 0, 0.1694], ["O", "4i", 0.3798, 0, 0.5822]], "relaxed_in": "r²SCAN+rVV10", "starting_structure": "a calculated one from the Alexandria database"}, "values": {"sites": {"Sb1": {"Vzz_1e21_V_per_m2": -36.4, "asymmetry": 0.28, "Vzz_axis": "at 60° to its shortest bond (to O)", "isotope": "121Sb", "quadrupole_coupling_size_MHz": 478, "highest_NQR_line_MHz": 141}, "Sb2": {"Vzz_1e21_V_per_m2": -37.0, "asymmetry": 0.24, "Vzz_axis": "at 52° to its shortest bond (to O)", "isotope": "121Sb", "quadrupole_coupling_size_MHz": 486, "highest_NQR_line_MHz": 144}, "O1": {"Vzz_1e21_V_per_m2": -7.45, "asymmetry": 0.4, "isotope": "17O", "quadrupole_coupling_size_MHz": 4.61, "highest_NQR_line_MHz": 1.34}, "O2": {"Vzz_1e21_V_per_m2": 11.9, "asymmetry": 0.35, "isotope": "17O", "quadrupole_coupling_size_MHz": 7.39, "highest_NQR_line_MHz": 2.17}, "O3": {"Vzz_1e21_V_per_m2": -7.4, "asymmetry": 0.32, "isotope": "17O", "quadrupole_coupling_size_MHz": 4.58, "highest_NQR_line_MHz": 1.35}}}, "ground_state": {"method": "r²SCAN+rVV10", "program": "dft", "energy_above_hull_meV_per_atom": 36, "magnetic_order": "none"}, "notes_on_the_results": {"notes": ["By Löwdin's projections, Sb1's p orbital along the axis of Vzz holds 0.91 electrons, and the two across it 0.54 each on average; Sb2's p orbital along the axis of Vzz holds 0.89 electrons, and the two across it 0.52 each on average. These counts move charge from anions to cations, so they compare only between sites with like neighbours, and to about 0.03 electron. In our tests such counts followed large changes of a gradient, but not always those of about 10%.", "The remaining notes are on the crystal's structure and ground state.", "The crystal's relaxation began in space group P-1 with 10 atoms in the primitive cell, and ended within 0.03 Å of the higher symmetry of space group C2/m.", "The crystal lies 36 meV per atom above another structure of this formula, a measured one (COD 9007587) in space group Pccn, whose strongest bonds, judged by their lengths, form a three-dimensional network.", "Another structure of this formula, a measured one (COD 9007609) in space group Fd-3m, made of separate Sb₄O₆ molecules, lies 32 meV per atom below the crystal."]}, "run_times": {"this_property": ["r²SCAN+rVV10 single point with electric field gradients (10 atoms, 240 k-points): 9 s on 16 vCPUs (Intel Xeon).", "r²SCAN+rVV10 single point (10 atoms, 240 k-points): 15 s on 16 vCPUs (Intel Xeon).", "Together these used 6.4 vCPU-minutes."]}}